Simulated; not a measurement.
{"formula": "BaCaAl4O8", "space_group": "P-31m", "property": "effective masses", "method": {"name": "r²SCAN without spin–orbit coupling or phonons, as the bare bands' conductivity masses, averaged over each edge's carriers at 300 K", "program": "The DFT code and BoltzTraP2 26.3.1", "known_error": "We have no test on bands as narrow as its holes', whose masses depend strongly on the functional, and whose real carriers often hop as small polarons, while in our tests the electrons' masses of 12 semiconductors were 8% off HSE06's."}, "notes": ["A carrier's mass is the harmonic mean over directions.", "The distance to the next band is the least at one k-point, among the states within 0.1 eV of the edge.", "The remaining notes are on the crystal's structure and ground state.", "The gap in r²SCAN is typically 20 to 30% too narrow, by our tests."], "structure": {"cell": {"a": 5.226, "c": 7.551}, "sites": [["Ba", "1a", 0, 0, 0], ["Ca", "1b", 0, 0, 0.5], ["Al", "4h", "1/3", "2/3", 0.232], ["O", "2c", "1/3", "2/3", 0], ["O", "6k", 0.354, 0, 0.2995]], "relaxed_in": "r²SCAN", "starting_structure": "a calculated one from the Open Quantum Materials Database"}, "values": {"electron_mass_mₑ": 0.42, "electron_density_of_states_mass_mₑ": 0.41, "effective_density_of_conduction_states_at_300_K_per_cm3": 6.6e+18, "conduction_bottom_at": "Γ", "distance_to_the_next_conduction_band_eV": 1.79, "hole_mass_mₑ": 4.4, "hole_masses_by_direction_mₑ": {"in the ab plane": 3.6, "along c": 7.7}, "hole_density_of_states_mass_mₑ": 7.0, "effective_density_of_valence_states_at_300_K_per_cm3": 4.6e+20, "valence_top_at": "Γ", "distance_to_the_next_valence_band_eV": 0.0}, "ground_state": {"method": "r²SCAN", "program": "dft", "energy_above_hull_meV_per_atom": 0, "magnetic_order": "none"}, "notes_on_the_results": {"notes": ["Two bands meet at the valence top."]}, "run_times": {"this_property": ["r²SCAN single point with band energies, 2 runs (14 atoms, 48 k-points): 9 s (bands at 29 k-points) and 11 s (bands at 50 k-points) on 4 vCPUs (AMD EPYC).", "r²SCAN single point with band energies, 3 runs (14 atoms, 48 k-points): from 8 s to 14 s (both of those: bands at 320 k-points) on 16 vCPUs (AMD EPYC), summing to 31 s.", "BoltzTraP2, band interpolation and Boltzmann transport (14 atoms, 5 bands, 183 irreducible k-points): 5 s on 4 vCPUs (AMD EPYC).", "Together these used 9.9 vCPU-minutes."]}}